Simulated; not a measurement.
{"formula": "C5H9N3S", "space_group": "P-1", "property": "band gap", "method": {"name": "HSE06, without phonons or spin–orbit coupling, but for the values that name the coupling", "program": "dft", "known_error": ""}, "notes": ["HSE06's band edges were sought on its k-mesh, at points where the ground state's bands lie at or near their edges, and where its own levels pointed to a narrower gap. So a place that symmetry doesn't fix is usually taken from those bands, and is only rough.", "Coordinates of k are in the reciprocal axes of the conventional cell."], "values": {"band_gap_eV": 3.5, "gap_type": "indirect", "valence_top_at": "near k = (−0.41, 0.49, 0.23)", "conduction_bottom_at": "near k = (0.29, 0.05, −0.42)", "least_direct_gap_eV": 3.62, "least_direct_gap_at": "near k = (0.17, 0.12, −0.39)", "band_gap_with_spin_orbit_eV": 3.5}, "structure": {"cell": {"a": 5.831, "b": 7.729, "c": 8.888, "alpha": 107.53, "beta": 100.43, "gamma": 106.05}, "sites": [["C", "2i", 0.0025, 0.4197, 0.2826], ["C", "2i", 0.0974, 0.2537, 0.8975], ["C", "2i", 0.1442, 0.2251, 0.422], ["C", "2i", 0.1923, 0.3592, 0.3534], ["C", "2i", 0.3321, 0.1551, 0.4953], ["H", "2i", 0.0468, 0.8391, 0.5775], ["H", "2i", 0.1744, 0.9492, 0.0681], ["H", "2i", 0.1903, 0.6536, 0.7225], ["H", "2i", 0.2714, 0.7891, 0.1449], ["H", "2i", 0.2742, -0.0025, 0.4365], ["H", "2i", 0.3172, 0.4893, 0.8661], ["H", "2i", 0.3526, 0.1872, 0.627], ["H", "2i", 0.3796, 0.426, 0.3486], ["H", "2i", 0.5146, 0.2203, 0.4814], ["N", "2i", 0.058, 0.5564, 0.226], ["N", "2i", 0.135, 0.8391, 0.1107], ["N", "2i", 0.1371, 0.3988, 0.8393], ["S", "2i", 0.3434, 0.1954, 0.971]], "relaxed_in": "r²SCAN+rVV10", "starting_structure": "a measured one from the Crystallography Open Database"}, "ground_state": {"method": "r²SCAN+rVV10", "program": "dft", "energy_above_hull_meV_per_atom": 208, "band_gap_eV": 2.73, "magnetic_order": "none"}, "notes_on_the_results": {"notes": ["Spin–orbit coupling doesn't change the gap in r²SCAN on this structure, and so is taken not to change HSE06's.", "The remaining notes are on the crystal's structure and ground state.", "Its volume ends 8% smaller than in the measured structure from which it began. The calculation leaves out thermal and zero-point expansion.", "Another structure of this formula, a measured one (COD 2201354) in space group P2_1/c, made of separate C₅H₉N₃S molecules whose atoms are bonded differently, lies 31 meV per atom below the crystal."]}, "run_times": {"this_property": ["HSE06 single point with band energies (36 atoms, 36 k-points, bands at 9 k-points): 21 s on 16 vCPUs (AMD EPYC).", "r²SCAN single point, 2 runs (36 atoms): 6 s (36 k-points) and 13 s (128 k-points) on 16 vCPUs (AMD EPYC).", "r²SCAN single point with band energies, 3 runs (36 atoms, 36 k-points): from 9 s (bands at 44 k-points) to 11 s (bands at 152 k-points) on 16 vCPUs (AMD EPYC), summing to 29 s.", "r²SCAN+SOC single point with band energies (36 atoms, 36 k-points, with a search for the band edges over many further k-points): 17 s on 16 vCPUs (AMD EPYC).", "Together these used 23 vCPU-minutes.", "Of these, the runs added for a study of the band edges with spin–orbit coupling (methods run: r²SCAN, r²SCAN+SOC) used 17 vCPU-minutes.", "A calculation may also rest on runs that weren't added for it."]}}